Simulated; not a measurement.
{"series": "Core levels of the products of the adsorption of SiMe3Cl on monoclinic ZrO₂(001)", "what_changes": "how the surface is ended", "about": "These values are gathered from the members' own records, and the series may have further members that aren't given here. A pair of members is compared in the methods that have both. The methods disagree on it if two put it in opposite orders, each by more than any stated margin, and it's otherwise too close to tell if one is within that margin. Signs are counted likewise. A percentage is null where the mean size is within the margin. Agreement between methods doesn't show that they're right.", "quantities": [{"quantity": "Si 2p3/2 binding energy from the clean face's vacuum level, in eV", "methods_and_checks": ["Plane-wave PAW DFT in VASP 6.6.1, as the difference of total energies with and without a core hole, corrected on a surface for the hole's periodic images. Each functional takes the same structure, which r²SCAN+rVV10 in our DFT code relaxed, mostly from a learned potential's proposal. Each element's binding energies are tied to one measured line, so the functionals' agreement on their size shows little, and it's their changes between members that test them. The runs have a frozen core, and on our test molecules r²SCAN's 2p shifts of Al, Si, P and S were on average 6 to 7% larger than all-electron PySCF's, by up to 0.6 eV, and some metals' were off by as large a share or more. A small shift whose initial- and final-state parts nearly cancel can be off by a larger one. A member with unlike atoms of an element gives the sort that its note names. Unless the quantity names an element, that atom can be of another element from one member to the next, as the one that binds comes first. Outside metals each face has its own zero, its vacuum level, so a change of binding energy between faces includes that of their potentials, and spectra wouldn't show it as it stands. Members can differ in their site and coverage, and their own records have the known errors."], "members": [{"member": "bare monoclinic ZrO₂(001)", "note": "2p3/2 of Si in C3H9Si, bonded to 3 C, and to O of the surface; its sort is unchecked against measurements", "r²SCAN": 106.03, "HSE06": 106.06, "PBEsol": 105.99}, {"member": "fluorinated monoclinic ZrO₂(001), with 7.5 bridging F per nm²", "note": "2p3/2 of Si in C3H9Si, bonded to 3 C, and to O of the surface; its sort is unchecked against measurements", "r²SCAN": 106.23, "HSE06": 106.29, "PBEsol": 106.17}, {"member": "hydroxylated monoclinic ZrO₂(001), with 7.5 bridging OH per nm²", "note": "2p3/2 of Si in C3H9Si, bonded to 3 C, and to O of the surface; its sort is unchecked against measurements", "r²SCAN": 105.74, "HSE06": 105.81, "PBEsol": 105.69}], "agreement": {"margin": 0.1, "all methods": {"on_each_member's_sign": {"agree": 3, "disagree": 0}, "on_each_pair's_order": {"agree": 3, "disagree": 0}}, "HSE06 against r²SCAN": {"on_each_member's_sign": {"agree": 3, "disagree": 0}, "on_each_pair's_order": {"agree": 3, "disagree": 0}, "mean_difference": 0.0533, "mean_absolute_difference_as_percent_of_the_mean_size": 0.1, "mean_absolute_difference_in_changes_between_members_as_percent_of_their_mean_size": 8.2}, "PBEsol against r²SCAN": {"on_each_member's_sign": {"agree": 3, "disagree": 0}, "on_each_pair's_order": {"agree": 3, "disagree": 0}, "mean_difference": -0.05, "mean_absolute_difference_as_percent_of_the_mean_size": 0.0, "mean_absolute_difference_in_changes_between_members_as_percent_of_their_mean_size": 4.1}}}, {"quantity": "shift from free SiMe3Cl's Si bonded to 3 C and Cl, in eV", "methods_and_checks": ["Plane-wave PAW DFT in VASP 6.6.1, as the difference of total energies with and without a core hole, corrected on a surface for the hole's periodic images. Each functional takes the same structure, which r²SCAN+rVV10 in our DFT code relaxed, mostly from a learned potential's proposal. Each element's binding energies are tied to one measured line, so the functionals' agreement on their size shows little, and it's their changes between members that test them. The runs have a frozen core, and on our test molecules r²SCAN's 2p shifts of Al, Si, P and S were on average 6 to 7% larger than all-electron PySCF's, by up to 0.6 eV, and some metals' were off by as large a share or more. A small shift whose initial- and final-state parts nearly cancel can be off by a larger one. A member with unlike atoms of an element gives the sort that its note names. Unless the quantity names an element, that atom can be of another element from one member to the next, as the one that binds comes first. Outside metals each face has its own zero, its vacuum level, so a change of binding energy between faces includes that of their potentials, and spectra wouldn't show it as it stands. Members can differ in their site and coverage, and their own records have the known errors."], "members": [{"member": "bare monoclinic ZrO₂(001)", "note": "2p3/2 of Si in C3H9Si, bonded to 3 C, and to O of the surface; counted from free SiMe3Cl's Si bonded to 3 C and Cl; its sort is unchecked against measurements", "r²SCAN": -0.89, "HSE06": -0.89, "PBEsol": -0.9}, {"member": "fluorinated monoclinic ZrO₂(001), with 7.5 bridging F per nm²", "note": "2p3/2 of Si in C3H9Si, bonded to 3 C, and to O of the surface; counted from free SiMe3Cl's Si bonded to 3 C and Cl; its sort is unchecked against measurements", "r²SCAN": -0.69, "HSE06": -0.66, "PBEsol": -0.72}, {"member": "hydroxylated monoclinic ZrO₂(001), with 7.5 bridging OH per nm²", "note": "2p3/2 of Si in C3H9Si, bonded to 3 C, and to O of the surface; counted from free SiMe3Cl's Si bonded to 3 C and Cl; its sort is unchecked against measurements", "r²SCAN": -1.17, "HSE06": -1.14, "PBEsol": -1.21}], "agreement": {"margin": 0.1, "all methods": {"on_each_member's_sign": {"agree": 3, "disagree": 0}, "on_each_pair's_order": {"agree": 3, "disagree": 0}}, "HSE06 against r²SCAN": {"on_each_member's_sign": {"agree": 3, "disagree": 0}, "on_each_pair's_order": {"agree": 3, "disagree": 0}, "mean_difference": 0.02, "mean_absolute_difference_as_percent_of_the_mean_size": 2.2, "mean_absolute_difference_in_changes_between_members_as_percent_of_their_mean_size": 6.3}, "PBEsol against r²SCAN": {"on_each_member's_sign": {"agree": 3, "disagree": 0}, "on_each_pair's_order": {"agree": 3, "disagree": 0}, "mean_difference": -0.0267, "mean_absolute_difference_as_percent_of_the_mean_size": 2.9, "mean_absolute_difference_in_changes_between_members_as_percent_of_their_mean_size": 6.3}}}, {"quantity": "Cl 2p3/2 binding energy from the clean face's vacuum level, in eV", "methods_and_checks": ["Plane-wave PAW DFT in VASP 6.6.1, as the difference of total energies with and without a core hole, corrected on a surface for the hole's periodic images. Each functional takes the same structure, which r²SCAN+rVV10 in our DFT code relaxed, mostly from a learned potential's proposal. Each element's binding energies are tied to one measured line, so the functionals' agreement on their size shows little, and it's their changes between members that test them. The runs have a frozen core, and on our test molecules r²SCAN's 2p shifts of Al, Si, P and S were on average 6 to 7% larger than all-electron PySCF's, by up to 0.6 eV, and some metals' were off by as large a share or more. A small shift whose initial- and final-state parts nearly cancel can be off by a larger one. A member with unlike atoms of an element gives the sort that its note names. Unless the quantity names an element, that atom can be of another element from one member to the next, as the one that binds comes first. Outside metals each face has its own zero, its vacuum level, so a change of binding energy between faces includes that of their potentials, and spectra wouldn't show it as it stands. Members can differ in their site and coverage, and their own records have the known errors."], "members": [{"member": "bare monoclinic ZrO₂(001)", "note": "2p3/2 of Cl, bonded to 2 Zr of the surface; its sort is unchecked against measurements", "r²SCAN": 204.1, "HSE06": 204.14, "PBEsol": 204.14}, {"member": "fluorinated monoclinic ZrO₂(001), with 7.5 bridging F per nm²", "note": "2p3/2 of Cl, bonded to Zr of the surface; its sort is unchecked against measurements", "r²SCAN": 203.45, "HSE06": 203.47, "PBEsol": 203.49}, {"member": "hydroxylated monoclinic ZrO₂(001), with 7.5 bridging OH per nm²", "note": "2p3/2 of Cl, bonded to Zr of the surface; its sort is unchecked against measurements", "r²SCAN": 202.63, "HSE06": 202.64, "PBEsol": 202.72}], "agreement": {"margin": 0.1, "all methods": {"on_each_member's_sign": {"agree": 3, "disagree": 0}, "on_each_pair's_order": {"agree": 3, "disagree": 0}}, "HSE06 against r²SCAN": {"on_each_member's_sign": {"agree": 3, "disagree": 0}, "on_each_pair's_order": {"agree": 3, "disagree": 0}, "mean_difference": 0.0233, "mean_absolute_difference_as_percent_of_the_mean_size": 0.0, "mean_absolute_difference_in_changes_between_members_as_percent_of_their_mean_size": 2.0}, "PBEsol against r²SCAN": {"on_each_member's_sign": {"agree": 3, "disagree": 0}, "on_each_pair's_order": {"agree": 3, "disagree": 0}, "mean_difference": 0.0567, "mean_absolute_difference_as_percent_of_the_mean_size": 0.0, "mean_absolute_difference_in_changes_between_members_as_percent_of_their_mean_size": 3.4}}}, {"quantity": "shift from free SiMe3Cl's Cl bonded to Si, in eV", "methods_and_checks": ["Plane-wave PAW DFT in VASP 6.6.1, as the difference of total energies with and without a core hole, corrected on a surface for the hole's periodic images. Each functional takes the same structure, which r²SCAN+rVV10 in our DFT code relaxed, mostly from a learned potential's proposal. Each element's binding energies are tied to one measured line, so the functionals' agreement on their size shows little, and it's their changes between members that test them. The runs have a frozen core, and on our test molecules r²SCAN's 2p shifts of Al, Si, P and S were on average 6 to 7% larger than all-electron PySCF's, by up to 0.6 eV, and some metals' were off by as large a share or more. A small shift whose initial- and final-state parts nearly cancel can be off by a larger one. A member with unlike atoms of an element gives the sort that its note names. Unless the quantity names an element, that atom can be of another element from one member to the next, as the one that binds comes first. Outside metals each face has its own zero, its vacuum level, so a change of binding energy between faces includes that of their potentials, and spectra wouldn't show it as it stands. Members can differ in their site and coverage, and their own records have the known errors."], "members": [{"member": "bare monoclinic ZrO₂(001)", "note": "2p3/2 of Cl, bonded to 2 Zr of the surface; counted from free SiMe3Cl's Cl bonded to Si; its sort is unchecked against measurements", "r²SCAN": -1.22, "HSE06": -1.16, "PBEsol": -1.18}, {"member": "fluorinated monoclinic ZrO₂(001), with 7.5 bridging F per nm²", "note": "2p3/2 of Cl, bonded to Zr of the surface; counted from free SiMe3Cl's Cl bonded to Si; its sort is unchecked against measurements", "r²SCAN": -1.88, "HSE06": -1.83, "PBEsol": -1.83}, {"member": "hydroxylated monoclinic ZrO₂(001), with 7.5 bridging OH per nm²", "note": "2p3/2 of Cl, bonded to Zr of the surface; counted from free SiMe3Cl's Cl bonded to Si; its sort is unchecked against measurements", "r²SCAN": -2.69, "HSE06": -2.66, "PBEsol": -2.61}], "agreement": {"margin": 0.1, "all methods": {"on_each_member's_sign": {"agree": 3, "disagree": 0}, "on_each_pair's_order": {"agree": 3, "disagree": 0}}, "HSE06 against r²SCAN": {"on_each_member's_sign": {"agree": 3, "disagree": 0}, "on_each_pair's_order": {"agree": 3, "disagree": 0}, "mean_difference": 0.0467, "mean_absolute_difference_as_percent_of_the_mean_size": 2.4, "mean_absolute_difference_in_changes_between_members_as_percent_of_their_mean_size": 2.0}, "PBEsol against r²SCAN": {"on_each_member's_sign": {"agree": 3, "disagree": 0}, "on_each_pair's_order": {"agree": 3, "disagree": 0}, "mean_difference": 0.0567, "mean_absolute_difference_as_percent_of_the_mean_size": 2.9, "mean_absolute_difference_in_changes_between_members_as_percent_of_their_mean_size": 2.7}}}, {"quantity": "C 1s binding energy from the clean face's vacuum level, in eV", "methods_and_checks": ["Plane-wave PAW DFT in VASP 6.6.1, as the difference of total energies with and without a core hole, corrected on a surface for the hole's periodic images. Each functional takes the same structure, which r²SCAN+rVV10 in our DFT code relaxed, mostly from a learned potential's proposal. Each element's binding energies are tied to one measured line, so the functionals' agreement on their size shows little, and it's their changes between members that test them. The runs have a frozen core, and on our test molecules r²SCAN's 2p shifts of Al, Si, P and S were on average 6 to 7% larger than all-electron PySCF's, by up to 0.6 eV, and some metals' were off by as large a share or more. A small shift whose initial- and final-state parts nearly cancel can be off by a larger one. A member with unlike atoms of an element gives the sort that its note names. Unless the quantity names an element, that atom can be of another element from one member to the next, as the one that binds comes first. Outside metals each face has its own zero, its vacuum level, so a change of binding energy between faces includes that of their potentials, and spectra wouldn't show it as it stands. Members can differ in their site and coverage, and their own records have the known errors."], "members": [{"member": "bare monoclinic ZrO₂(001)", "note": "1s of C in C3H9Si, bonded to 3 H and Si; its sort is unchecked against measurements", "r²SCAN": 289.23, "HSE06": 289.27, "PBEsol": 289.28}, {"member": "fluorinated monoclinic ZrO₂(001), with 7.5 bridging F per nm²", "note": "1s of C in C3H9Si, bonded to 3 H and Si; the mean of 2 at 289.17 and 1 at 289.52 in r²SCAN; its sort is unchecked against measurements", "r²SCAN": 289.29, "HSE06": 289.34, "PBEsol": 289.32}, {"member": "hydroxylated monoclinic ZrO₂(001), with 7.5 bridging OH per nm²", "note": "1s of C in C3H9Si, bonded to 3 H and Si; its sort is unchecked against measurements", "r²SCAN": 288.77, "HSE06": 288.82, "PBEsol": 288.77}], "agreement": {"margin": 0.1, "all methods": {"on_each_member's_sign": {"agree": 3, "disagree": 0}, "on_each_pair's_order": {"agree": 2, "disagree": 0, "too_close_to_tell": 1}}, "HSE06 against r²SCAN": {"on_each_member's_sign": {"agree": 3, "disagree": 0}, "on_each_pair's_order": {"agree": 2, "disagree": 0, "too_close_to_tell": 1}, "mean_difference": 0.0467, "mean_absolute_difference_as_percent_of_the_mean_size": 0.0, "mean_absolute_difference_in_changes_between_members_as_percent_of_their_mean_size": 1.9}, "PBEsol against r²SCAN": {"on_each_member's_sign": {"agree": 3, "disagree": 0}, "on_each_pair's_order": {"agree": 2, "disagree": 0, "too_close_to_tell": 1}, "mean_difference": 0.0267, "mean_absolute_difference_as_percent_of_the_mean_size": 0.0, "mean_absolute_difference_in_changes_between_members_as_percent_of_their_mean_size": 9.6}}}, {"quantity": "shift from free SiMe3Cl's C bonded to 3 H and Si, in eV", "methods_and_checks": ["Plane-wave PAW DFT in VASP 6.6.1, as the difference of total energies with and without a core hole, corrected on a surface for the hole's periodic images. Each functional takes the same structure, which r²SCAN+rVV10 in our DFT code relaxed, mostly from a learned potential's proposal. Each element's binding energies are tied to one measured line, so the functionals' agreement on their size shows little, and it's their changes between members that test them. The runs have a frozen core, and on our test molecules r²SCAN's 2p shifts of Al, Si, P and S were on average 6 to 7% larger than all-electron PySCF's, by up to 0.6 eV, and some metals' were off by as large a share or more. A small shift whose initial- and final-state parts nearly cancel can be off by a larger one. A member with unlike atoms of an element gives the sort that its note names. Unless the quantity names an element, that atom can be of another element from one member to the next, as the one that binds comes first. Outside metals each face has its own zero, its vacuum level, so a change of binding energy between faces includes that of their potentials, and spectra wouldn't show it as it stands. Members can differ in their site and coverage, and their own records have the known errors."], "members": [{"member": "bare monoclinic ZrO₂(001)", "note": "1s of C in C3H9Si, bonded to 3 H and Si; counted from free SiMe3Cl's C bonded to 3 H and Si; its sort is unchecked against measurements", "r²SCAN": -0.91, "HSE06": -0.9, "PBEsol": -0.92}, {"member": "fluorinated monoclinic ZrO₂(001), with 7.5 bridging F per nm²", "note": "1s of C in C3H9Si, bonded to 3 H and Si; the mean of 2 at -0.98 and 1 at -0.62 in r²SCAN; counted from free SiMe3Cl's C bonded to 3 H and Si; its sort is unchecked against measurements", "r²SCAN": -0.86, "HSE06": -0.83, "PBEsol": -0.88}, {"member": "hydroxylated monoclinic ZrO₂(001), with 7.5 bridging OH per nm²", "note": "1s of C in C3H9Si, bonded to 3 H and Si; counted from free SiMe3Cl's C bonded to 3 H and Si; its sort is unchecked against measurements", "r²SCAN": -1.38, "HSE06": -1.34, "PBEsol": -1.42}], "agreement": {"margin": 0.1, "all methods": {"on_each_member's_sign": {"agree": 3, "disagree": 0}, "on_each_pair's_order": {"agree": 2, "disagree": 0, "too_close_to_tell": 1}}, "HSE06 against r²SCAN": {"on_each_member's_sign": {"agree": 3, "disagree": 0}, "on_each_pair's_order": {"agree": 2, "disagree": 0, "too_close_to_tell": 1}, "mean_difference": 0.0267, "mean_absolute_difference_as_percent_of_the_mean_size": 2.5, "mean_absolute_difference_in_changes_between_members_as_percent_of_their_mean_size": 5.8}, "PBEsol against r²SCAN": {"on_each_member's_sign": {"agree": 3, "disagree": 0}, "on_each_pair's_order": {"agree": 2, "disagree": 0, "too_close_to_tell": 1}, "mean_difference": -0.0233, "mean_absolute_difference_as_percent_of_the_mean_size": 2.2, "mean_absolute_difference_in_changes_between_members_as_percent_of_their_mean_size": 5.8}}}, {"quantity": "shift from the substrate's own line, of a surface atom that the species has changed, in eV", "methods_and_checks": ["Plane-wave PAW DFT in VASP 6.6.1, as the difference of total energies with and without a core hole, corrected on a surface for the hole's periodic images. Each functional takes the same structure, which r²SCAN+rVV10 in our DFT code relaxed, mostly from a learned potential's proposal. Each element's binding energies are tied to one measured line, so the functionals' agreement on their size shows little, and it's their changes between members that test them. The runs have a frozen core, and on our test molecules r²SCAN's 2p shifts of Al, Si, P and S were on average 6 to 7% larger than all-electron PySCF's, by up to 0.6 eV, and some metals' were off by as large a share or more. A small shift whose initial- and final-state parts nearly cancel can be off by a larger one. A member with unlike atoms of an element gives the sort that its note names. Unless the quantity names an element, that atom can be of another element from one member to the next, as the one that binds comes first. Outside metals each face has its own zero, its vacuum level, so a change of binding energy between faces includes that of their potentials, and spectra wouldn't show it as it stands. Members can differ in their site and coverage, and their own records have the known errors."], "members": [{"member": "bare monoclinic ZrO₂(001)", "note": "3d5/2 of surface Zr bonded to 4 O, and to Cl of the species; its sort is unchecked against measurements", "r²SCAN": -0.04, "HSE06": -0.05, "PBEsol": -0.02}, {"member": "fluorinated monoclinic ZrO₂(001), with 7.5 bridging F per nm²", "note": "3d5/2 of surface Zr bonded to 4 O and 2 F, and to Cl of the species; its sort is unchecked against measurements", "r²SCAN": 0.45, "HSE06": 0.49, "PBEsol": 0.4}, {"member": "hydroxylated monoclinic ZrO₂(001), with 7.5 bridging OH per nm²", "note": "3d5/2 of surface Zr bonded to 6 O, and to Cl of the species; its sort is unchecked against measurements", "r²SCAN": -0.11, "HSE06": -0.13, "PBEsol": -0.11}], "agreement": {"margin": 0.1, "all methods": {"on_each_member's_sign": {"agree": 2, "disagree": 0, "too_close_to_tell": 1}, "on_each_pair's_order": {"agree": 2, "disagree": 0, "too_close_to_tell": 1}}, "HSE06 against r²SCAN": {"on_each_member's_sign": {"agree": 2, "disagree": 0, "too_close_to_tell": 1}, "on_each_pair's_order": {"agree": 2, "disagree": 0, "too_close_to_tell": 1}, "mean_difference": 0.00333, "mean_absolute_difference_as_percent_of_the_mean_size": 11.7, "mean_absolute_difference_in_changes_between_members_as_percent_of_their_mean_size": 10.7}, "PBEsol against r²SCAN": {"on_each_member's_sign": {"agree": 2, "disagree": 0, "too_close_to_tell": 1}, "on_each_pair's_order": {"agree": 2, "disagree": 0, "too_close_to_tell": 1}, "mean_difference": -0.01, "mean_absolute_difference_as_percent_of_the_mean_size": 11.7, "mean_absolute_difference_in_changes_between_members_as_percent_of_their_mean_size": 12.5}}}]}